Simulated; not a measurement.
{"material": "amorphous Sn₀.₆Sc₀.₄O₁.₈ on SiGe₃", "family": "amorphous insulators on silicon, germanium and other cubic channels", "design": {"channel": "SiGe3", "host": "Sn", "guest": "Sc", "share": 0.4, "nitrogen": 0}, "what": "one cell of amorphous Sn₀.₆Sc₀.₄O₁.₈", "formula": "Sc16Sn24O72", "method": "Quenched from the melt with the learned potential PET-MAD, which also gave the vibrations, and relaxed with its cell in r²SCAN (our DFT code). The gap with vibrations is from one snapshot, so its difference from the gap at rest is noisy. A gap is at Γ. It passes over one filled level for every 20 anions, and up to as many empty ones that are spread over fewer than ten atoms. The optical permittivity is from r²SCAN in VASP.", "check_against_measurements": {"summary": "This method failed its check, against internal photoemission from one group on 12 channels and photoemission from seven groups on silicon. Between channels, a change in the insulator's conduction edge over the channel's valence edge was 0.68 eV off (root mean square), where 0.5 was allowed and predicting no change gives 0.70. A change of insulator was 0.69 eV off for electrons, against 0.64, and 0.87 for holes, against 0.92. Without silica, both were about twice as far off as predicting no change. Against internal photoemission, the conduction edges of insulators other than silica lay 0.5 eV too low on silicon, on average, and 0.5 eV too high on germanium. Barriers for holes were 0.7 eV too high on average, and Al₂O₃'s and HfO₂'s on silicon 0.9 to 2.3 eV too high. Nine of the alloy channels weren't compared, SiGe among them. The channel's gap, which the barrier for electrons subtracts, is unchecked, as are the density, the permittivity and the bonds.", "properties": {}}, "caveats": ["By our own rule, a cell is partly crystallised if its cations' strongest Bragg peak is over half a perfect crystal's. Glassy ones have 0.15 to 0.4 of it, and some lie between.", "The hybrid's gaps of these glasses can miss those of real films by about 2 eV either way. Silica's is 9.9 eV against a measured 8.9 (Afanas'ev and Stesmans, 2000)."], "quench_ps": 14.1, "partly_crystallised": false, "density_g_cm3": 4.84, "optical_permittivity_zz": 3.638, "gap_ev": {"r2scan": 2.736, "hse06": 3.753, "dielectric_dependent_pbe0": 4.726, "dielectric_dependent_pbe0_with_vibrations": 4.449}, "cations": {"Sc": {"anions_around": 5.938, "median_bond_angstrom": 2.156}, "Sn": {"anions_around": 5.5, "median_bond_angstrom": 2.046}}, "largest_force_left_ev_angstrom": 0.038, "structure_from_learned_potential": {"lattice_angstrom": [[11.784, 0.0, 0.0], [0.0, 11.784, 0.0], [0.0, 0.0, 11.784]], "sites_fractional": [["O", 0.5384, 0.6061, 0.217], ["O", 0.9134, 0.4034, 0.1585], ["O", 0.1119, 0.1286, 0.0932], ["Sn", 0.2563, 0.2429, 0.7069], ["O", 0.1881, 0.7404, 0.9431], ["Sn", 0.3691, 0.6609, 0.2279], ["Sn", 0.0619, 0.2953, 0.1074], ["O", 0.8617, 0.3665, 0.8713], ["Sn", 0.7672, 0.3015, 0.1736], ["O", 0.8614, 0.846, 0.8911], ["O", 0.1629, 0.7712, 0.3994], ["O", 0.5631, 0.4702, 0.4816], ["O", 0.808, 0.6145, 0.8442], ["O", 0.5574, 0.5556, 0.9625], ["O", 0.9563, 0.4902, 0.6969], ["Sn", 0.8856, 0.5683, 0.1853], ["Sc", 0.9572, 0.0231, 0.1199], ["Sn", 0.8809, 0.6406, 0.6923], ["O", 0.2071, 0.702, 0.1714], ["Sn", 0.5854, 0.5868, 0.6049], ["O", 0.4008, 0.7573, 0.3674], ["Sc", 0.3158, 0.9884, 0.5949], ["Sc", 0.2049, 0.5684, 0.0025], ["Sn", 0.4437, 0.4546, 0.8472], ["O", 0.8164, 0.2725, 0.3321], ["O", 0.3419, 0.9471, 0.7498], ["O", 0.1769, 0.1128, 0.6231], ["O", 0.6657, 0.2883, 0.7116], ["Sc", 0.4378, 0.9912, 0.8856], ["O", 0.7949, 0.9733, 0.0592], ["O", 0.6211, 0.0797, 0.6279], ["O", 0.7547, 0.5872, 0.5873], ["Sc", 0.5484, 0.8446, 0.4098], ["O", 0.1069, 0.946, 0.8142], ["O", 0.1459, 0.3708, 0.7083], ["O", 0.8406, 0.109, 0.5415], ["Sn", 0.8135, 0.7153, 0.9855], ["O", 0.9708, 0.0513, 0.9419], ["Sc", 0.6732, 0.9009, 0.6445], ["O", 0.9392, 0.8261, 0.3949], ["O", 0.6257, 0.6913, 0.4361], ["Sc", 0.2028, 0.8075, 0.7882], ["O", 0.4731, 0.3451, 0.9845], ["O", 0.3673, 0.5401, 0.1028], ["O", 0.2565, 0.1702, 0.8565], ["Sn", 0.145, 0.0743, 0.9313], ["Sn", 0.0278, 0.4161, 0.8295], ["Sc", 0.5896, 0.2023, 0.9831], ["Sc", 0.5038, 0.7232, 0.9823], ["O", 0.4942, 0.147, 0.8489], ["O", 0.0067, 0.0953, 0.4074], ["O", 0.0546, 0.2763, 0.9316], ["Sn", 0.5243, 0.4639, 0.1034], ["O", 0.4088, 0.772, 0.8593], ["Sn", 0.0136, 0.1228, 0.586], ["Sn", 0.7098, 0.9538, 0.9108], ["O", 0.1688, 0.599, 0.5603], ["O", 0.4185, 0.6469, 0.6006], ["O", 0.4003, 0.7881, 0.1056], ["O", 0.7702, 0.5624, 0.0539], ["O", 0.6031, 0.7472, 0.6711], ["O", 0.5794, 0.9268, 0.8013], ["O", 0.661, 0.7931, 0.9844], ["O", 0.5809, 0.5018, 0.7578], ["Sn", 0.294, 0.6776, 0.4822], ["Sc", 0.8041, 0.7148, 0.4652], ["O", 0.4683, 0.9076, 0.552], ["O", 0.1047, 0.2882, 0.2709], ["O", 0.9538, 0.6431, 0.5307], ["O", 0.7906, 0.5914, 0.324], ["O", 0.0285, 0.4415, 0.4005], ["Sn", 0.8916, 0.2022, 0.9153], ["O", 0.6309, 0.4078, 0.2292], ["Sc", 0.4445, 0.7973, 0.693], ["O", 0.733, 0.1402, 0.8906], ["Sn", 0.9757, 0.2751, 0.3792], ["O", 0.5767, 0.929, 0.2724], ["O", 0.2497, 0.8124, 0.6086], ["Sn", 0.7645, 0.1524, 0.6877], ["O", 0.0375, 0.7485, 0.7261], ["O", 0.5734, 0.0184, 0.0162], ["O", 0.8317, 0.0177, 0.2596], ["O", 0.0016, 0.948, 0.594], ["Sn", 0.6746, 0.0112, 0.1734], ["O", 0.1574, 0.4352, 0.1147], ["O", 0.7255, 0.891, 0.4714], ["Sc", 0.0661, 0.7709, 0.5385], ["O", 0.0333, 0.6029, 0.2565], ["Sn", 0.8677, 0.983, 0.4213], ["O", 0.2904, 0.5574, 0.3472], ["O", 0.8953, 0.2015, 0.0936], ["O", 0.6903, 0.3474, 0.0201], ["O", 0.0127, 0.2865, 0.5436], ["O", 0.056, 0.5395, 0.9313], ["Sn", 0.6295, 0.5403, 0.347], ["Sc", 0.7241, 0.471, 0.8993], ["Sn", 0.9468, 0.897, 0.7521], ["Sc", 0.1459, 0.4777, 0.2833], ["O", 0.9061, 0.7301, 0.1268], ["Sc", 0.0588, 0.4751, 0.5608], ["O", 0.6477, 0.1774, 0.1538], ["O", 0.0861, 0.9008, 0.1442], ["O", 0.2992, 0.5234, 0.8716], ["O", 0.4047, 0.3362, 0.7275], ["O", 0.2816, 0.9772, 0.9859], ["Sn", 0.2335, 0.8392, 0.0712], ["Sc", 0.0589, 0.7696, 0.264], ["O", 0.8299, 0.7994, 0.6496], ["O", 0.7947, 0.9881, 0.7483], ["Sn", 0.5195, 0.2042, 0.6906], ["O", 0.9282, 0.1775, 0.7407], ["O", 0.3799, 0.1558, 0.6103]]}, "structure_after_r2scan": {"lattice_angstrom": [[11.554, 0.241, -0.108], [0.241, 11.805, -0.099], [-0.108, -0.099, 11.879]], "sites_fractional": [["O", 0.5453, 0.6109, 0.2132], ["O", 0.9158, 0.4021, 0.1571], ["O", 0.1164, 0.124, 0.0909], ["Sn", 0.2548, 0.2374, 0.7156], ["O", 0.1795, 0.7369, 0.9474], ["Sn", 0.373, 0.6608, 0.2261], ["Sn", 0.0651, 0.2909, 0.1094], ["O", 0.8586, 0.3689, 0.8695], ["Sn", 0.7694, 0.3044, 0.1759], ["O", 0.8644, 0.844, 0.891], ["O", 0.1609, 0.7658, 0.4006], ["O", 0.5689, 0.4743, 0.4766], ["O", 0.8044, 0.6184, 0.8418], ["O", 0.55, 0.5645, 0.9607], ["O", 0.9644, 0.4968, 0.7046], ["Sn", 0.8907, 0.5677, 0.1823], ["Sc", 0.9546, 0.0253, 0.1188], ["Sn", 0.8803, 0.6438, 0.6929], ["O", 0.2066, 0.7018, 0.1708], ["Sn", 0.5903, 0.583, 0.6069], ["O", 0.3998, 0.7611, 0.3639], ["Sc", 0.313, 0.9846, 0.598], ["Sc", 0.1998, 0.5655, 0.0132], ["Sn", 0.4353, 0.4636, 0.844], ["O", 0.8253, 0.2772, 0.3316], ["O", 0.3435, 0.9442, 0.7508], ["O", 0.1728, 0.1072, 0.6365], ["O", 0.6648, 0.2919, 0.6942], ["Sc", 0.4255, 0.0185, 0.881], ["O", 0.7915, 0.9785, 0.0565], ["O", 0.6152, 0.0773, 0.6325], ["O", 0.7598, 0.5835, 0.5842], ["Sc", 0.5473, 0.8512, 0.403], ["O", 0.1091, 0.9403, 0.8153], ["O", 0.1421, 0.3659, 0.7194], ["O", 0.834, 0.1072, 0.5411], ["Sn", 0.8197, 0.7167, 0.9843], ["O", 0.9684, 0.0502, 0.9411], ["Sc", 0.6651, 0.9002, 0.6415], ["O", 0.936, 0.8242, 0.3954], ["O", 0.6293, 0.6973, 0.4311], ["Sc", 0.2091, 0.7943, 0.7931], ["O", 0.4709, 0.3547, 0.9766], ["O", 0.3659, 0.5316, 0.1103], ["O", 0.2675, 0.1531, 0.8595], ["Sn", 0.1439, 0.0689, 0.9302], ["Sn", 0.0261, 0.4195, 0.8393], ["Sc", 0.5888, 0.2126, 0.979], ["Sc", 0.5023, 0.7337, 0.9679], ["O", 0.4982, 0.1612, 0.8399], ["O", 0.0069, 0.0906, 0.4114], ["O", 0.0573, 0.2738, 0.9325], ["Sn", 0.5314, 0.4679, 0.0984], ["O", 0.3907, 0.7435, 0.8422], ["Sn", 0.0092, 0.1196, 0.5877], ["Sn", 0.7049, 0.9543, 0.9093], ["O", 0.1796, 0.5975, 0.5622], ["O", 0.4238, 0.6456, 0.5963], ["O", 0.3993, 0.7809, 0.0984], ["O", 0.7724, 0.5685, 0.0511], ["O", 0.6081, 0.743, 0.676], ["O", 0.5664, 0.9219, 0.8075], ["O", 0.6629, 0.7977, 0.9849], ["O", 0.5783, 0.5014, 0.7588], ["Sn", 0.2989, 0.6763, 0.4783], ["Sc", 0.8064, 0.7159, 0.4635], ["O", 0.474, 0.9064, 0.5537], ["O", 0.1106, 0.2772, 0.2711], ["O", 0.9586, 0.6402, 0.5327], ["O", 0.797, 0.5899, 0.3213], ["O", 0.0531, 0.4328, 0.4086], ["Sn", 0.8912, 0.2048, 0.9136], ["O", 0.6316, 0.4096, 0.2321], ["Sc", 0.4449, 0.7958, 0.6926], ["O", 0.731, 0.1492, 0.8865], ["Sn", 0.9867, 0.2729, 0.3835], ["O", 0.5716, 0.9392, 0.2677], ["O", 0.2525, 0.8125, 0.6071], ["Sn", 0.7609, 0.1485, 0.6892], ["O", 0.0403, 0.7445, 0.7268], ["O", 0.5663, 0.0307, 0.0119], ["O", 0.828, 0.0189, 0.2587], ["O", 0.0001, 0.9453, 0.5975], ["Sn", 0.6682, 0.0181, 0.1693], ["O", 0.1639, 0.4248, 0.1188], ["O", 0.7215, 0.8945, 0.4704], ["Sc", 0.0677, 0.7697, 0.5412], ["O", 0.0402, 0.5959, 0.2589], ["Sn", 0.8633, 0.9835, 0.4197], ["O", 0.3018, 0.5574, 0.3455], ["O", 0.8953, 0.2032, 0.0908], ["O", 0.6859, 0.3607, 0.0237], ["O", 0.0103, 0.283, 0.5485], ["O", 0.0405, 0.5381, 0.952], ["Sn", 0.6339, 0.5443, 0.3461], ["Sc", 0.7212, 0.4803, 0.8987], ["Sn", 0.9482, 0.8959, 0.7541], ["Sc", 0.1593, 0.4692, 0.2867], ["O", 0.9116, 0.7287, 0.128], ["Sc", 0.0673, 0.4795, 0.5675], ["O", 0.649, 0.185, 0.1491], ["O", 0.0829, 0.901, 0.149], ["O", 0.2804, 0.517, 0.8751], ["O", 0.3959, 0.343, 0.725], ["O", 0.2817, 0.9683, 0.9854], ["Sn", 0.2291, 0.8373, 0.0716], ["Sc", 0.0572, 0.7654, 0.2635], ["O", 0.83, 0.8009, 0.6455], ["O", 0.7887, 0.9855, 0.7515], ["Sn", 0.5165, 0.2141, 0.6819], ["O", 0.927, 0.1707, 0.7421], ["O", 0.3742, 0.1557, 0.6109]]}, "run_times": ["r²SCAN and HSE06 on the channel's crystal in our DFT code (8 atoms): 227 s on 16 vCPUs (AMD EPYC).", "melt, quench and vibrations of the glass with PET-MAD, 6 runs (112 atoms): 2,767 to 2,899 s each on 4 vCPUs (AMD EPYC).", "r²SCAN relaxation of the glass in our DFT code, 6 runs (112 atoms): 122 to 1,559 s each on 16 vCPUs (AMD EPYC, Intel Xeon).", "levels of the glass in our DFT code, once with HSE06 and twice with dielectric-dependent PBE0, 6 runs (112 atoms): 342 to 696 s each on 16 vCPUs (AMD EPYC, Intel Xeon).", "melt and quench of the insulator on the channel with PET-MAD, 10 runs (230 atoms): 563 to 1,586 s each on 16 vCPUs (AMD EPYC, Intel Xeon).", "r²SCAN relaxation of the stack in our DFT code, 10 runs (230 atoms): 217 to 622 s each on 16 vCPUs (AMD EPYC)."]}